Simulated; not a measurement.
{"formula": "C24H12Br2O6", "space_group": "P-1", "property": "refractive index and optical absorption", "method": {"name": "r²SCAN+rVV10 by independent particles, moved to HSE06's gap, without excitons, local fields, phonons or spin–orbit coupling", "program": "dft", "known_error": "In our tests on three crystals of molecules or rare-gas atoms the refractive index was 6 to 9% too high, partly because their relaxed cells are denser than the measured ones."}, "notes": ["Local fields, which are strong in a molecule or a molecular ion, would lower the index most along its bonds, and can halve the birefringence, though they hardly changed a carbonate's.", "The onsets rest on HSE06's gap, which is too narrow in such crystals, and leave out excitons, which lower a real edge and so take back much of that error, or reverse it. In our two tests, that gap lay 0.3 and 0.4 eV above the measured edge of absorption.", "Coordinates of k are in the reciprocal axes of the conventional cell.", "The remaining notes are on the crystal's structure and ground state.", "In a crystal of molecules, the gap in r²SCAN+rVV10 was typically 35 to 45% narrower than by G₀W₀ in our tests."], "values": {"refractive_index_at_long_wavelengths": 1.81, "electronic_permittivity": 3.26, "refractive_index_at_589_nm": 1.85, "refractive_index_at_589_nm_by_polarisation": {"at 16° from c": 1.65, "at 22° from a": 1.86, "nearly perpendicular to the ac plane": 2.03}, "birefringence_at_long_wavelengths": 0.347, "birefringence_at_589_nm": 0.389, "abbe_number": 23, "onset_of_direct_absorption_at_1_per_μm_eV": 4.57, "onset_above_band_gap_eV": 0.09, "onset_of_direct_absorption_at_10_per_μm_eV": 4.68, "direct_absorption_at_589_nm_per_μm": 0, "efficiency_of_an_ideal_solar_cell_0.5_μm_thick_by_direct_absorption_percent": 0.0}, "structure": {"cell": {"a": 6.516, "b": 7.275, "c": 11.81, "alpha": 72.85, "beta": 82.45, "gamma": 65.58}, "sites": [["C", "2i", 0.024, 0.0147, 0.1381], ["C", "2i", 0.1705, 0.2005, 0.4114], ["C", "2i", 0.1501, 0.1489, 0.727], ["C", "2i", 0.1714, 0.8333, 0.8382], ["C", "2i", 0.1477, 0.4851, 0.8746], ["C", "2i", 0.2434, 0.6083, 0.8927], ["C", "2i", 0.2879, 0.9413, 0.7489], ["C", "2i", 0.3537, 0.0522, 0.3758], ["C", "2i", 0.3828, 0.3578, 0.3049], ["C", "2i", 0.4252, 0.4714, 0.9752], ["C", "2i", 0.4226, 0.2769, 0.9984], ["C", "2i", 0.4964, 0.1516, 0.3064], ["H", "2i", 0.0227, 0.1976, 0.4636], ["H", "2i", 0.0069, 0.5173, 0.8225], ["H", "2i", 0.1601, 0.0192, 0.0766], ["H", "2i", 0.1603, 0.2884, 0.6673], ["H", "2i", 0.4178, 0.4951, 0.2643], ["H", "2i", 0.4788, 0.8738, 0.9448], ["O", "2i", 0.0387, 0.8225, 0.2044], ["O", "2i", 0.1868, 0.3891, 0.3682], ["O", "2i", 0.2554, 0.2832, 0.9377], ["Br", "2i", 0.3978, 0.7702, 0.4097]], "relaxed_in": "r²SCAN+rVV10", "starting_structure": "a measured one from the Crystallography Open Database"}, "ground_state": {"method": "r²SCAN+rVV10", "program": "dft", "energy_above_hull_meV_per_atom": 394, "magnetic_order": "none"}, "notes_on_the_results": {"notes": ["Every transition is moved up by 0.82 eV, which makes the least direct gap 4.55 eV, as in HSE06. The band gap in HSE06 is 4.48 eV, and without phonons nothing is absorbed between the two.", "The transition across r²SCAN+rVV10's least direct gap, at the zone-boundary point k = (0.5, 0, 0.5), is weak: its Kane energy 2|p|²/m is 0.23 eV, as a mean over polarisations. The first transition at that point whose mean Kane energy is 1 eV or more lies 0.52 eV higher.", "Some polarisation reaches 1 per μm at 4.55 eV, and at 4.69 eV all of them do, a spread of 0.14 eV. The first polarisation lies at 19° from b and the last at 25° from c, 82° apart.", "Up to 12 eV, the mean ε₂, smoothed by 0.1 eV, has peaks of 4.1 at 5.9 eV and 2.2 at 9.7 eV."]}, "run_times": {"this_property": ["HSE06 single point with band energies (44 atoms, 18 k-points, bands at 7 k-points): 45 s on 16 vCPUs (Intel Xeon).", "r²SCAN+rVV10 single point with independent-particle optics (44 atoms, 40 k-points, 193 bands, k·p interpolation between the k-points): 37 s on 16 vCPUs (AMD EPYC).", "r²SCAN+rVV10 single point with independent-particle optics (44 atoms, 40 k-points, 1 k-point for the optics, 69 empty bands): 29 s on 16 vCPUs (AMD EPYC).", "Together these used 30 vCPU-minutes."]}}